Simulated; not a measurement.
{"formula": "Ca4Bi2Te", "space_group": "I-42d", "property": "Seebeck coefficient against doping and temperature", "of": {"carriers": "holes"}, "method": {"name": "Boltzmann equation at a constant relaxation time, on HSE06's bands with spin–orbit coupling, as our own script fitted them to its levels and r²SCAN's", "program": "The DFT code and BoltzTraP2 26.3.1", "known_error": "In our tests on 16 doped crystals with gaps under 1 eV in r²SCAN, it missed 66 measured coefficients by 20 μV/K in the median, and nine in ten by under 70."}, "notes": ["BoltzTraP2 interpolated the bands from 161 k-points that symmetry leaves distinct, and misses further points near the edges by about 2 meV.", "Each mass is that of one parabolic band with as many holes and the same conductivity or Seebeck coefficient.", "The values without an axis are for grains of all orientations side by side.", "While one sign of carrier conducts, the coefficient depends on how the relaxation time changes with energy, and not on its length. The second set of values has scattering in proportion to the density of states, which in doped crystals missed measurements by more, nearly always falling short, and sometimes had the wrong sign.", "Doping only moves the Fermi level in the static crystal's bands, which is crude at 10²¹ per cm³. Phonon drag and polarons are left out, and whether the crystal can be so doped or so heated isn't calculated.", "The remaining notes are on the crystal's structure and ground state.", "Without spin–orbit coupling, the gap in r²SCAN+rVV10 of a compound of Pb, Bi or Po can be far wider than the real one, as it is in PbTe and Bi₂Te₃.", "With spin–orbit coupling a gap in r²SCAN+rVV10 is usually too narrow, so it needn't be nearer the real one than the gap without."], "caution": "Some of these results are doubtful; see the notes after them.", "structure": {"cell": {"a": 9.551, "c": 9.551}, "sites": [["Ca", "16e", 0.0746, 0.1758, 0.3061], ["Bi", "8d", 0.369, 0.25, 0.125], ["Te", "4a", 0, 0, 0]], "relaxed_in": "r²SCAN+rVV10", "starting_structure": "a guess, made by putting other elements into another crystal's structure, and relaxing or resizing it with learned potentials"}, "values": {"net_doping_per_cm3": [1e+18, 1e+19, 1e+20, 1e+21], "seebeck_coefficient_microvolt_per_K": {"300 K": [317, 154, 65, null], "600 K": [448, 262, 119, null], "900 K": [521, 331, 163, null]}, "seebeck_coefficient_with_scattering_by_density_of_states_microvolt_per_K": {"300 K": [233, 77, 24, null], "600 K": [347, 164, 49, null], "900 K": [420, 229, 79, null]}, "seebeck_coefficient_by_axis_microvolt_per_K": {"a": {"300 K": [311, 147, 61, null], "600 K": [439, 253, 114, null], "900 K": [513, 323, 158, null]}, "c": {"300 K": [342, 180, 73, null], "600 K": [479, 290, 130, null], "900 K": [543, 353, 176, null]}}, "conductivity_over_relaxation_time_1e18_per_ohm_m_s": {"300 K": [0.1, 0.89, 6.8, null], "600 K": [0.081, 0.77, 6.4, null], "900 K": [0.069, 0.67, 5.8, null]}, "conductivity_over_relaxation_time_by_axis_1e18_per_ohm_m_s": {"a": {"300 K": [0.12, 1.1, 7.2, null], "600 K": [0.093, 0.87, 6.8, null], "900 K": [0.076, 0.73, 6.1, null]}, "c": {"300 K": [0.057, 0.56, 6.0, null], "600 K": [0.057, 0.57, 5.7, null], "900 K": [0.055, 0.54, 5.2, null]}}, "undoped_seebeck_coefficient_microvolt_per_K": {"900 K": 442}, "undoped_seebeck_coefficient_with_scattering_by_density_of_states_microvolt_per_K": {"900 K": 614}, "undoped_seebeck_coefficient_by_axis_microvolt_per_K": {"a": {"900 K": 466}, "c": {"900 K": 381}}, "undoped_conductivity_over_relaxation_time_1e18_per_ohm_m_s": {"900 K": 0.0078}, "undoped_conductivity_over_relaxation_time_by_axis_1e18_per_ohm_m_s": {"a": {"900 K": 0.0084}, "c": {"900 K": 0.0066}}, "undoped_carriers_of_each_sign_per_cm3": {"900 K": 9.5e+16}, "fermi_level_below_the_valence_band_top_eV": {"300 K": [-0.03, 0.05, 0.2, null], "600 K": [-0.13, 0.0, 0.18, null], "900 K": [-0.26, -0.07, 0.15, null]}, "conductivity_mass_in_electron_masses": {"300 K": [0.28, 0.32, 0.41, null], "600 K": [0.35, 0.37, 0.44, null], "900 K": [0.41, 0.42, 0.48, null]}, "seebeck_mass_in_electron_masses": {"300 K": [0.25, 0.29, 0.48, null], "600 K": [0.35, 0.37, 0.48, null], "900 K": [0.42, 0.44, 0.5, null]}, "highest_power_factor_over_relaxation_time_1e10_W_per_m_K2_s": {"300 K": 2.9, "600 K": 9.1, "900 K": 16}, "doping_at_that_power_factor_per_cm3": {"300 K": 7e+19, "600 K": 1e+20, "900 K": 2e+20}, "seebeck_coefficient_at_that_power_factor_microvolt_per_K": {"300 K": 75, "600 K": 115, "900 K": 136}, "with_a_coefficient_of_at_least_100_microvolt_per_K": {"highest_power_factor_over_relaxation_time_1e10_W_per_m_K2_s": {"300 K": 2.7}, "doping_at_that_power_factor_per_cm3": {"300 K": 3e+19}, "seebeck_coefficient_at_that_power_factor_microvolt_per_K": {"300 K": 101}}, "gap_of_these_bands_eV": 1.19}, "ground_state": {"method": "r²SCAN+rVV10", "program": "dft", "energy_above_hull_meV_per_atom": 0, "magnetic_order": "none"}, "notes_on_the_results": {"notes": ["The bands are r²SCAN's, corrected by a fit to HSE06's own levels at 46 k-points. Near the edges the fit misses a point that is left out of it by about 19 meV, on average.", "The bands have a gap of 1.19 eV, against a gap of 1.00 eV in r²SCAN with spin–orbit coupling.", "Within 0.3 eV of their top, the valence bands have maxima at Γ (one valley) and at Γ (one valley, 0.12 eV lower). Near the conduction band's bottom the fit misses one of HSE06's own levels by 85 meV.", "The undoped values hang on the gap, and the coefficient above all on the assumption that electrons and holes have the same relaxation time. At 900 K they hold only for a perfect crystal, since a real one's defects can outnumber so few carriers. At 300 and 600 K the gap is too wide for the sums to give them.", "A null Seebeck coefficient at one doping is where the Fermi level would lie over 0.5 eV beyond the gap, which wasn't calculated.", "The highest power factor is sought among the dopings of 10¹⁷ to 10²¹ per cm³ that give the coefficient the carriers' own sign, and leave the Fermi level within 0.5 eV of the gap. At 300 K its coefficient is under 100 μV/K in size, so the carriers' own conduction of heat would leave a poor thermoelectric."]}, "run_times": {"this_property": ["r²SCAN single point, 2 runs (14 atoms): 11 s (3×3×3 k-mesh) and 22 s (5×5×5 k-mesh) on 4 vCPUs (AMD EPYC).", "r²SCAN single point with band energies (14 atoms, 3×3×3 k-mesh, bands at 42 k-points): 19 s on 16 vCPUs (AMD EPYC).", "r²SCAN single point with band energies (14 atoms, 3×3×3 k-mesh, bands at 16 k-points): 32 s on 4 vCPUs (AMD EPYC).", "r²SCAN+SOC single point with band energies, 8 runs (14 atoms, 3×3×3 k-mesh): from 14 s (bands at 4 k-points) to 96 s (bands at 26 k-points) on 16 vCPUs, summing to 6.8 min.", "Gaussian-process model of a hybrid's correction to the bands, 4 runs: 1 to 3 s each on 4 vCPUs (Intel Xeon), summing to 7 s.", "HSE06+SOC single point with band energies, 3 runs (14 atoms, 2×2×2 k-mesh, light settings): from 1.9 min (bands at 12 k-points) to 2.2 min (bands at 18 k-points) on 32 vCPUs (AMD EPYC), summing to 6.3 min.", "BoltzTraP2, band interpolation and Boltzmann transport (14 atoms, 24 bands, 161 irreducible k-points): 8 s on 4 vCPUs (Intel Xeon).", "BoltzTraP2, band interpolation and search for valleys (14 atoms, 24 bands, 161 irreducible k-points): 9 s on 4 vCPUs (Intel Xeon).", "Together these used 5.4 vCPU-hours."]}}